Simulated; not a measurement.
{"formula": "NbPd3Pt4", "space_group": "I4/mmm", "property": "orbital make-up of the electronic states", "method": {"name": "r²SCAN, with Löwdin's projections of the states", "program": "our DFT code", "known_error": "In our tests on 61 crystals, our DFT code and VASP agreed within 0.05 eV on a centre and 1 point on a share nine times in ten, but another choice of orbitals often changes a share by 10 to 60% of itself, and typically moves a centre by 0.1 eV, or by 0.3 for an early metal's d and 0.7 for a metal's p."}, "notes": ["Our DFT code projects the states on free atoms' orbitals, made orthogonal by Löwdin's method, and our own script averages over energy, so counts and shares are approximate.", "A shell's centre is the mean energy of the middle 80% of its filled states, over all its element's atoms, and its marks are the means around their 10% and 90% points. Its count includes its share of the bonds, so a formally empty shell has one too.", "Energies are from the Fermi level, and states are counted down to −12 eV, or −17 for Nb 4d. A shell may have gaps between its marks, so its centre is a mean and needn't be a level. Weight in a distant band can pull a mark far out, and the centre too.", "Densities of states are of both spins, and are converged to about 5%, except beside narrow peaks and in dips. Those at the Fermi level are averaged over about 0.1 eV, so beside a steep edge they take in its tail.", "The rest of the states lies in shells that aren't named, such as most elements' outer s, or in no orbital, as between the atoms. Most metals' empty p shells aren't projected on, so their neighbours' counts and shares take in part of that weight.", "These states are calculated without spin–orbit coupling, which would split Pt 5d."], "values": {"filled_shells": {"Nb 4d": {"electrons_per_atom": 3.9, "centre_eV": -3.85, "lower_mark_eV": -6.2, "upper_mark_eV": -1.2}, "Pd 4d": {"electrons_per_atom": 9.3, "centre_eV": -2.9, "lower_mark_eV": -5.5, "upper_mark_eV": -0.7}, "Pt 5d": {"electrons_per_atom": 8.9, "centre_eV": -3.48, "lower_mark_eV": -5.7, "upper_mark_eV": -0.9}}, "states_at_the_fermi_level_per_eV_per_atom": 0.69, "mean_states_per_eV_per_atom_in_ranges_from_the_fermi_level": {"−1.5 to 0 eV": 1.14, "−0.3 to 0 eV": 1.04, "0 to 0.3 eV": 0.51, "0 to 1.5 eV": 0.62}, "shares_at_the_fermi_level_percent": {"Pd 4d": 40, "Pt 5d": 40, "Nb 4d": 10, "the rest": 11}, "states_at_the_fermi_level_per_eV_per_atom_of_its_element": {"Nb 4d": 0.53, "Pd 4d": 0.73, "Pt 5d": 0.55}}, "structure": {"cell": {"a": 3.949, "c": 15.73}, "sites": [["Nb", "2a", 0, 0, 0], ["Pd", "2b", 0, 0, 0.5], ["Pd", "4e", 0, 0, 0.2523], ["Pt", "8g", 0, 0.5, 0.1213]], "relaxed_in": "r²SCAN", "starting_structure": "a calculated one from the Alexandria database"}, "ground_state": {"method": "r²SCAN", "program": "our DFT code", "energy_above_hull_meV_per_atom": 8, "magnetic_order": "none"}, "notes_on_the_results": {"notes": ["Within 1.5 eV of the Fermi level the density of states, per eV and atom and averaged over about 0.1 eV, is highest (1.48) at −1.40 eV. Within 1.5 eV of the Fermi level it is lowest (0.44) at +0.25 eV."]}, "run_times": {"this_property": ["Our DFT code, r²SCAN single point with density of states (8 atoms, 9×9×9 k-mesh, 17×17×17 k-mesh for the density of states): 26 s on 16 vCPUs (Intel Xeon)."]}}